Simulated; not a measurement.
{"material": "amorphous Hf₆₂La₂₅Zr₁₃ oxynitride with 31% N", "nominal_atomic_percent": {"Hf": 23.63, "La": 9.53, "N": 19.18, "O": 42.7, "Zr": 4.96}, "how_its_cells_were_made": "The learned potential PET-MAD-S 1.6 cooled 6 melts of about 100 atoms (starting temperature 4400 to 4500 K) at 96 to 99 K/ps, with its pressure corrected to DFT's, to 45% of their starting temperature, and then to 300 K in a few ps. VASP, in r²SCAN+rVV10 without spin, then relaxed each glass's atoms and volume at 0 K. Springs kept the hot anions from pairing. So fast a quench leaves more disorder than a real glass has, and the composition may really crystallise or unmix.", "cell": "Number 4 of 6. One cell's values scatter about the glass's.", "atoms_in_the_cell": {"Hf": 24, "La": 10, "N": 20, "O": 43, "Zr": 5}, "structure": {"method": "A learned potential's quench, last relaxed in r²SCAN+rVV10 by our DFT code.", "cubic_cell_side_angstrom": 11.299, "positions_angstrom": {"Hf": [[5.73, 8.32, 7.56], [3.81, 9.11, 4.78], [8.74, 0.66, 9.78], [0.08, 5.83, 4.64], [7.65, 4.94, 8.76], [5.1, 9.69, 10.75], [9.79, 2.49, 4.21], [8.6, 7.92, 6.09], [2.91, 6.66, 6.38], [6.77, 8.32, 2.78], [5.35, 0.46, 8.58], [3.31, 6.51, 2.86], [6.62, 2.55, 10.77], [2.96, 3.55, 4.18], [2.36, 9.08, 0.93], [1.77, 5.04, 9.08], [0.14, 6.38, 0.87], [8.88, 5.92, 2.81], [10.8, 6.84, 8.11], [6.2, 5.38, 1.29], [10.88, 9.88, 10.83], [7.87, 2.44, 7.01], [4.71, 6.49, 10.15], [7.57, 11.09, 1.07]], "La": [[1.01, 1.02, 2.43], [10.42, 3.12, 0.13], [4.39, 3.24, 7.54], [6.91, 11.11, 5.17], [0.68, 2.96, 6.87], [6.15, 5.59, 5.17], [8.24, 7.76, 10.71], [1.87, 0.85, 9.78], [10.33, 9.57, 3.46], [3.28, 3.54, 0.5]], "N": [[7.64, 6.93, 1.49], [8.16, 2.91, 9.18], [6.24, 1.28, 7.02], [1.02, 4.03, 4.78], [6.54, 5.27, 10.45], [0.5, 10.1, 1.38], [8.88, 10.17, 11.06], [7.85, 2.04, 4.49], [6.68, 4.14, 7.1], [1.56, 7.01, 8.26], [3.59, 8.19, 10.73], [3.66, 10.74, 0.75], [5.73, 3.34, 1.15], [8.3, 1.64, 0.4], [10.76, 0.38, 9.65], [4.76, 7.6, 5.79], [6.42, 0.21, 10.42], [8.03, 7.41, 4.23], [4.61, 9.83, 8.67], [10.38, 6.81, 6.17]], "O": [[1.54, 9.72, 10.05], [10.58, 2.6, 2.3], [0.88, 0.3, 7.08], [7.23, 6.84, 7.23], [3.69, 4.83, 9.74], [9.14, 6.23, 9.15], [1.87, 7.05, 4.6], [5.44, 9.73, 3.64], [3.28, 8.66, 2.78], [6.1, 0.73, 2.51], [10.67, 0.58, 4.06], [2.81, 2.13, 5.7], [4.88, 2.26, 9.69], [2.63, 4.63, 2.45], [2.68, 10.91, 4.1], [7.2, 9.37, 6.7], [9.83, 2.54, 6.26], [11.24, 4.82, 8.25], [9.69, 9.7, 5.74], [3.72, 5.39, 4.74], [2.69, 4.81, 7.13], [1.86, 7.12, 1.49], [5.11, 3.28, 4.45], [7.24, 4.65, 3.01], [3.45, 0.92, 7.95], [1.34, 2.09, 0.37], [2.56, 9.14, 6.57], [8.17, 10.02, 2.82], [9.81, 5.18, 1.09], [6.39, 9.31, 0.96], [3.32, 1.92, 2.72], [5.37, 6.74, 2.96], [10.76, 7.77, 10.99], [10.78, 6.87, 2.9], [1.86, 3.0, 8.97], [1.01, 5.0, 11.02], [4.16, 7.04, 8.22], [10.31, 8.92, 8.45], [8.72, 0.39, 7.72], [9.71, 4.65, 4.16], [4.31, 5.92, 0.85], [4.61, 10.66, 5.84], [6.15, 8.01, 9.7]], "Zr": [[6.41, 2.71, 3.13], [4.21, 0.01, 2.6], [10.41, 10.66, 7.44], [2.75, 0.17, 6.18], [2.72, 8.68, 8.78]]}}, "density": {"method": "The volume that VASP's r²SCAN+rVV10 gave after the learned potential's quench.", "known_error": "It was 4% from the measured density (root mean square) in 45 oxide glasses and dense films.", "g_per_cm3": 8.17}, "thermal_conductivity": {"method": "Calculated by the harmonic theory of Allen and Feldman, in r²SCAN+rVV10 without spin, by our plane-wave PAW DFT code. That relaxed the cell's atoms again at its volume, to 0.003 eV/Å, and found its force constants by perturbation theory, at 500 eV and Γ. They were interpolated to 4×4×4 wavevectors, with the long-ranged forces of the Born charges. A mode's diffusivity sums its couplings to the others by the heat flux, and we gave that sum's delta function a Gaussian's standard deviation of 0.99 meV, which is four spacings of the lower half of the modes. The modes have Bose–Einstein statistics, and the structure is frozen at every temperature. Anharmonicity, the long free paths of sound waves, any electrons' heat and a film's interfaces are left out.", "known_error": "It usually reads low, and it failed its check on films. For about 55 bulk oxide glasses at room temperature, it gave a median 0.8 of the measured value, and 0.65 to 1.1 for eight in ten. About a quarter of those were measured as diffusivities, which we multiplied by our own heat capacities. For 19 oxide and nitride films the median was 0.8 too, but that range was 0.5 to 1.6, and it predicted the changes between one laboratory's films no better than assuming none. In–Zn and In–Ga–Zn oxides read 0.45 to 0.75, and no oxide of Hf or Zr could be checked. Other temperatures are nearly unchecked, and the cold values can be much lower still, as Si₃N₄'s was at 100 K.", "at_300_k_w_per_m_k": 0.788, "along_x_y_and_z_at_300_k_w_per_m_k": [0.757, 0.833, 0.775], "by_temperature_w_per_m_k": {"100 K": 0.415, "150 K": 0.557, "200 K": 0.662, "250 K": 0.736, "300 K": 0.788, "400 K": 0.853, "500 K": 0.888, "600 K": 0.909}}, "dielectric_response": {"method": "Perturbation theory in r²SCAN+rVV10 by our DFT code, on a shifted 2×2×2 mesh, with the ions' part from the harmonic modes at Γ. One soft mode can dominate that part in a cell.", "known_error": "These weren't themselves checked against measurements. In 356 oxide cells both constants were a median 2% above those of a method in VASP, whose static constant erred by about 25% against measured oxides. That one was 1.6 to 1.8 times too high for five of nine films with much La or Zr, and only 0.4 to 0.6 of the four highest measured constants, those of Nb₂O₅, SrTa₂O₆, LaLuO₃ and a bismuth borate.", "electronic_dielectric_constant": 5.3, "static_dielectric_constant": 25.5, "mean_born_charges_e": {"Hf": 4.74, "La": 4.25, "N": -3.26, "O": -2.7, "Zr": 5.07}}, "run_times": ["r²SCAN+rVV10 relaxation, perturbation theory with a field and Allen–Feldman sums in our DFT code (102 atoms): 1,762 s on 16 vCPUs (AMD EPYC)."]}